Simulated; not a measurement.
{"step": "CH4* → CH3* + H*", "covered_by": "CH*, 4 in the cell, or 4.0 a nm²", "face": "Rh(111)", "about": "Part of a network of reactions for the thermal atomic layer deposition of Rh on itself. The slab was cut from the crystal at rev-vdW-DF2's lattice (a = 3.811 Å), and is 6.6 Å thick, with its lowest 50% of atoms held. In rev-vdW-DF2's tests of this slab with Cl, CO and an adatom, a finer k-mesh than the energies' moved an energy of adsorption by up to 0.01 eV (0.6%), a wider cell (where the site was the same) by 0.04 eV (2.1%), and more held layers by 0.06 eV (3.0%), where the percentages are of those energies' mean size. The clean slab has no moment in rev-vdW-DF2, but r²SCAN+rVV10 has a magnetic state that is 3 meV an atom lower, which isn't used.", "method": "Plane-wave PAW DFT in our DFT code. rev-vdW-DF2 made the structures and vibrations, from starts that learned potentials proposed, and r²SCAN+rVV10, optB88-vdW and RPBE are single points on those structures. optB88-vdW is close kin to rev-vdW-DF2, so their agreement shows little. RPBE has no dispersion, so it binds large fragments too weakly, to the slab and to each other. A star marks what is adsorbed. Energies are electronic, with no zero-point energy unless they say so. PET-MAD ran with D3 dispersion. The slab is Rh64, with its lowest 32 atoms held, in a cell of 1.01 nm² by 25 Å, with a dipole correction. Its k-mesh is 2×2 shifted for structures and 3×3 shifted for energies, which are extrapolated from a Gaussian smearing of 0.2 eV. Each energy had a search for lower electronic states. rev-vdW-DF2's also tested for a magnet, and the other methods have spin only where it found one. In a bond or a structure the slab's atoms are marked (s) and the layer's (l), and z is from the slab's highest atom under the layer alone. Atoms count as bonded within 1.22 times the sum of their covalent radii plus 0.1 Å, and hollows of different stacking aren't told apart. Wavenumbers are with the slab held still, so by the reduced mass the stretch of a bond to one of its atoms is too low, by up to about half where that atom is much the lighter. The layer is held still too, so the stretch of a heavy atom's bond to one of its light atoms can be several times too low. The layer's copies are spectators, and whatever the equation names is added to them. Every structure has that same count, which stay whole on the slab but are arranged anew, and its energy is taken against the layer alone, as its own search arranged it, which needn't be the lowest way. What is added can squeeze the spectators into the rest of a small cell, which can cost more than on a wide face at this coverage. Only a metal atom that is added, bare or in a complex, may bond to spectators, and not if one of its ligands is their like. Any other bond to one counts as another species, and so as another step. Whether such a layer would form, or last at a process's temperature, isn't tested here. Each reactant and product is at its lowest found, in a cell of its own with the whole layer.", "the_layer_alone_in_rev-vdW-DF2": {"copies_by_their_bonds": {"C to 3 Rh": 4}}, "search": "The learned potential PET-MAD began 18 scans and 40 guesses with the bonds half made, tried tops in 112 further arrangements of the spectators, and refined the lowest. DFT tried 3 of its lowest paths, and a lower one may exist. Moves between sites, of the spectators too, are taken to be faster than the step.", "known_errors": ["Against 15 barriers of small molecules on Ru, Rh, Ir and NiAl, derived from measurements (three are those of functionals that match molecular beams, one of them RPBE), the mean absolute error was 0.41 eV (46% of the mean size) in rev-vdW-DF2, 0.50 (55%) in r²SCAN+rVV10, 0.35 (39%) in optB88-vdW and 0.16 (18%) in RPBE. On average rev-vdW-DF2 put the 7 from the gas 0.56 eV (77%) too low, the 5 splittings on the surface 0.29 eV (31%) too low and the 3 recombinations 0.28 eV (22%) too high. In rev-vdW-DF2, 29 differences between them of over 0.2 eV (0.87 on average) were 58% off, and 86% had the right sign. So rev-vdW-DF2 missed our pass mark (0.2 eV and 25%, with differences under 50% off and 85% right in sign). RPBE met it. Trends between faces are barely tested. No measured case had a halogen, a precursor or a large ligand, or was on Mo or a silicide.", "That check is of clean faces. Among spectators only two values were checked, water's binding among O on Ru and CO's barrier to burning among O on Rh (with 0.44 of a layer, against the measured 0.5), and the mean absolute error was 0.18 eV (20% of the mean size) in rev-vdW-DF2, 0.33 (37%) in r²SCAN+rVV10, 0.18 (21%) in optB88-vdW and 0.27 (30%) in RPBE. These are too few for a pass.", "A lower arrangement may exist. A fragment that is no step's reactant has seldom had such a start.", "Of 161 random states and tops on covered faces, a search twice as long from another seed found one lower by over 0.1 eV for 29 (18%), by 1.12 eV at most, and only a higher one for 25. It found one for 1 of the 2 that had none.", "In 14 random cases with no spin in the narrower cells, VASP's r²SCAN+rVV10 gave the saddles' heights over their two ends within 0.008 eV of this program's on average (1.0% of their mean size), and 0.04 eV at worst."], "outcome": "The top is a saddle that was converged on DFT's forces, with a negative curvature along its mode. DFT relaxations from its two sides gave the structures before and after it. Those could stop at 0.05 eV/Å, so either may be a shelf and no true minimum.", "top_above_the_reactants_eV": {"covered": {"rev-vdW-DF2": 0.64, "r²SCAN+rVV10": 0.59, "optB88-vdW": 0.73, "RPBE": 0.92, "range": "0.33 eV, 46% of their mean size (0.14 eV without RPBE)"}, "clean": {"rev-vdW-DF2": 0.62, "r²SCAN+rVV10": 0.58, "optB88-vdW": 0.72, "RPBE": 0.92}}, "top_above_the_free_molecule_eV": {"covered": {"rev-vdW-DF2": 0.47, "r²SCAN+rVV10": 0.37, "optB88-vdW": 0.5, "RPBE": 1.02, "range": "0.65 eV, 110% of their mean size (0.13 eV without RPBE)", "signs": "agree"}, "clean": {"rev-vdW-DF2": 0.47, "r²SCAN+rVV10": 0.37, "optB88-vdW": 0.53, "RPBE": 1.03}}, "top_above_the_products_eV": {"covered": {"rev-vdW-DF2": 0.52, "r²SCAN+rVV10": 0.57, "optB88-vdW": 0.54, "RPBE": 0.5, "range": "0.07 eV, 13% of their mean size (0.05 eV without RPBE)"}, "clean": {"rev-vdW-DF2": 0.67, "r²SCAN+rVV10": 0.79, "optB88-vdW": 0.57, "RPBE": 0.44}}, "reaction_energy_eV": {"covered": {"rev-vdW-DF2": 0.11, "r²SCAN+rVV10": 0.02, "optB88-vdW": 0.18, "RPBE": 0.43, "range": "0.41 eV, 222% of their mean size (0.16 eV without RPBE)", "signs": "too near zero to tell"}, "clean": {"rev-vdW-DF2": -0.05, "r²SCAN+rVV10": -0.22, "optB88-vdW": 0.15, "RPBE": 0.47}}, "rise_of_the_top_from_the_clean_face_eV": {"rev-vdW-DF2": -0.01, "r²SCAN+rVV10": 0.0, "optB88-vdW": -0.02, "RPBE": -0.01, "range": "0.02 eV, of values near zero (0.02 eV without RPBE)", "signs": "too near zero to tell"}, "rates": {"about": "By transition-state theory, at kT/h over the highest in free energy of the top and the two sides, with no tunnelling, diffusion or count of equivalent paths. Where two fragments meet, a constant is per site, and is to be multiplied by both coverages. The adsorbate's atoms vibrate harmonically on a rigid slab, with imaginary modes and those under 50 cm⁻¹ raised to that, which understates the entropy of what is loosely bound. They leave out the layer's own vibrations and the entropy of its arrangements.", "°C": [200, 300, 400], "forward": {"rev-vdW-DF2_zero_point_change_to_the_top_eV": -0.13, "rev-vdW-DF2_prefactor_over_the_top_at_300_°C_per_s": "4.9e+10", "log10_rate_constant_per_s": {"rev-vdW-DF2": [5.3, 6.3, 6.9], "r²SCAN+rVV10": [5.8, 6.7, 7.3], "optB88-vdW": [4.4, 5.5, 6.2], "RPBE": [2.3, 3.7, 4.8], "range": [3.5, 3.0, 2.5], "range_without_RPBE": [1.4, 1.2, 1.1]}}, "backward": {"rev-vdW-DF2_zero_point_change_to_the_top_eV": -0.01, "rev-vdW-DF2_prefactor_over_the_top_at_300_°C_per_s": "1.1e+13", "log10_rate_constant_per_s": {"rev-vdW-DF2": [7.5, 8.6, 9.3], "r²SCAN+rVV10": [7.0, 8.1, 8.9], "optB88-vdW": [7.3, 8.4, 9.1], "RPBE": [7.8, 8.8, 9.5], "range": [0.8, 0.7, 0.6], "range_without_RPBE": [0.5, 0.5, 0.4]}}, "from_the_gas": {"about": "Of an ideal gas that is trapped at every collision, and then either leaves or takes this step, on 15 sites a nm². It assumes a free way to where the path begins, which may be a ready hole in the layer, so the real chance may be orders of magnitude lower.", "collisions_per_site_and_s_at_10_Pa": [20000.0, 18000.0, 17000.0], "log10_chance_per_collision_if_the_way_in_is_free": {"rev-vdW-DF2": [-5.6, -4.8, -4.2], "r²SCAN+rVV10": [-4.6, -4.0, -3.5], "optB88-vdW": [-6.0, -5.2, -4.5], "RPBE": [-11.5, -9.7, -8.4], "range": [6.9, 5.7, 4.9], "range_without_RPBE": [1.4, 1.2, 1.0]}}}, "in_rev-vdW-DF2": {"apart": {"CH4*": "it lies clear of the slab", "CH3*": "C to 1 Rh", "H*": "H to 3 Rh"}, "along_the_path": {"before": {"eV_against_the_top_on_the_structures_mesh": -0.63, "parting_C1–H3_Å": 1.1, "bonded": "no bond to the slab"}, "top": {"eV_against_the_top_on_the_structures_mesh": 0.0, "parting_C1–H3_Å": 1.52, "bonded": "C to 1 Rh; H to 2 Rh"}, "after": {"eV_against_the_top_on_the_structures_mesh": -0.42, "parting_C1–H3_Å": 2.49, "bonded": "C to 1 Rh; H to 3 Rh"}}, "at_the_top": {"bonds_to_the_slab_Å": {"C1–Rh(s)": [2.23], "H3–Rh(s)": [1.68, 1.98]}, "own_bonds_Å": {"C1–H2": 1.1, "C1–H4": 1.1, "C1–H5": 1.1}, "bader_charge_e": -0.03, "bader_charges_e": {"C1": -0.17, "H2": 0.03, "H3": 0.03, "H4": 0.05, "H5": 0.03}, "work_function_eV": {"the_layer_alone": 4.77, "with_it": 4.5}, "wavenumbers_cm-1": "875i 75 107 140 255 409 776 858 1158 1390 1392 1595 2940 3026 3052", "to_the_nearest_spectators_Å": ["H3–C(l) 3.00", "H4–C(l) 3.60", "H5–C(l) 3.74"], "structure_Å": "C1 0.00 0.00 2.30; H2 -0.98 0.00 2.79; H3 -0.50 1.01 1.28; H4 0.43 -1.01 2.36; H5 0.68 0.73 2.76; Rh(s) 0.02 -0.05 0.08; Rh(s) -1.30 2.31 0.01; C(l) -2.68 3.08 1.19; C(l) -1.33 -3.92 1.17; C(l) 4.05 0.73 1.16"}}, "run_times": ["a search for a fragment's layers with the learned potential PET-MAD (104 atoms): 814 s on 16 vCPUs (AMD EPYC).", "anneals by molecular dynamics, and relaxations with a learned potential, and not DFT (72 atoms): 100 s on one shared H100.", "relaxations with a learned potential, and not DFT (72 atoms): 1 s on one shared H100.", "rev-vdW-DF2 relaxation of a slab in our DFT code, 4 runs (72 atoms): 33 to 47 s each on 16 vCPUs (AMD EPYC).", "rev-vdW-DF2 single point on a slab in our DFT code, with a search for lower electronic states, 4 runs (72 to 77 atoms): 100 to 471 s each on 16 vCPUs (AMD EPYC, Intel Xeon).", "a search for a fragment's poses with the learned potential PET-MAD (69 atoms): 52 s on 16 vCPUs (AMD EPYC).", "a search for a step's saddles with the learned potential PET-MAD, 2 runs (69 to 77 atoms): 253 to 1,172 s each on 16 vCPUs (AMD EPYC).", "a search for a fragment's poses among spectators with the learned potential PET-MAD (77 atoms): 127 s on 16 vCPUs (AMD EPYC).", "rev-vdW-DF2 search for a saddle and its ends in our DFT code, with the learned potential PET-MAD choosing the steps (77 atoms): 720 s on 16 vCPUs (AMD EPYC).", "r²SCAN+rVV10 single point on a slab in our DFT code, with a search for lower electronic states, 2 runs (72 to 77 atoms): 502 to 517 s each on 16 vCPUs (Intel Xeon).", "optB88-vdW single point on a slab in our DFT code, with a search for lower electronic states, 2 runs (72 to 77 atoms): 62 to 67 s each on 16 vCPUs (AMD EPYC).", "RPBE single point on a slab in our DFT code, with a search for lower electronic states, 2 runs (72 to 77 atoms): 58 to 86 s each on 16 vCPUs (AMD EPYC, Intel Xeon).", "rev-vdW-DF2 force constants of an adsorbate by finite differences in our DFT code (77 atoms): 608 s on 16 vCPUs (Intel Xeon)."]}